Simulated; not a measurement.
{"film": "hydrogenated amorphous carbon (a-C:H) with 36% H", "guest": "Co", "charge": "0", "method": "Plane-wave PAW DFT in our DFT code, at Γ, in fixed periodic cells with one added atom of the guest. Many starts were proposed by a learned potential, and r²SCAN found every structure here, with a cutoff of 330 eV, coarse grids and a held total spin. Energies are single points at those structures, with a free spin and the program's search for lower electronic states, in r²SCAN, r²SCAN+rVV10 and PBEsol at 570 eV, and in HSE06 and DD-PBE0 at 510 eV. (The cutoffs are smooth, and the program's warnings quote their upper ends, 10% higher.) Another method may prefer another site, spin or path than r²SCAN's. DD-PBE0 is PBE0 with 1/ε∞ of exact exchange, here 0.27. A full shell with a wide gap was tested for a magnetic state only in r²SCAN. There is no spin–orbit coupling, and no thermal or zero-point term. A cell's highest filled and lowest empty Kohn–Sham levels are given where they lie at the guest, shifted for its images, which can put them outside the gap.", "cells": "The film is modelled by 5 periodic cells, with no surface, which were chosen from 12 for a low energy and a wide gap. Each was built from chosen groups, with no dangling bond, by Wooten, Winer and Weaire's bond switching on our own rough springs, at a chosen 1.75 g/cm³, so its chemistry is assumed, and a deposited film has more defects. The learned potential PET-MAD-S 1.6 then relaxed each, with or without a brief anneal, and kept whichever of 20 or more local disturbances lowered it, and r²SCAN+rVV10 relaxed it to zero stress. This record uses 2 of them.", "check_against_measurements": "This film and charge haven't been checked. In the method's main check, which it missed, singly charged ions' barriers in SiO₂ and As₂Se₃ were about a quarter too low. Six looser comparisons were from 56% too low to 31% too high, and four disputed or doubtful measurements were missed by factors of 2 to 9.", "known_errors": "Cells' barriers scatter by a median 21% of their mean. A missed chain leaves a barrier too high, and a missed site too low. Searched twice as hard from another seed, 11 barriers under 2.8 eV moved by a mean of 7% (37% at worst). Higher ones are usually too high: 11 moved by a mean of 12% (39% at worst), mostly downwards. The RPA, at r²SCAN's structures, differed from 113 full shells' barriers by a mean of 4%, and VASP's r²SCAN from 14 barriers by 1%. In cells four times as large, 9 barriers at charge +1 moved by a mean of 1.4%, and 3 other saddles weren't found again. Real films have rarer and deeper traps, and other defects, than a few small cells do.", "film_alone": {"atoms_in_a_cell": {"C": 96, "H": 54}, "density_g_per_cm3": 1.75, "r²SCAN_permittivity_at_Γ_as_a_median_of_three_cells": {"static": 3.82, "optical": 3.73}, "gap_at_Γ_eV": {"r²SCAN": 2.42, "r²SCAN+rVV10": 2.41, "PBEsol": 2.22, "HSE06": 3.15, "DD-PBE0": 4.03}}, "definitions": "A cell's barrier is the highest top on the lowest chain of hops found that takes the guest from its lowest site to a site at least 10 Å away, and counts from the lowest site. The search, in r²SCAN, pulled the guest from the low sites in many directions, ran elastic bands between some of them, converged the saddles that mattered, and relaxed to both sides of each. The other methods were run only at the first site and r²SCAN's one or two highest tops, so they can miss their own highest. It's that atom's own barrier, with no field and no other defect. The charge is the whole cell's, and the barrier has no correction for its images. The film's strain energy is that of its atoms as they stand, with the guest taken away, over the untouched film. Its lasting change compares the last site with the first, each emptied and relaxed. Two of the film's atoms count as bonded up to 0.33 Å over their covalent radii's sum, unless both are Si, Ge, B or P and they share two or more N, O or C neighbours. A bond is listed as broken or made only if their distance also changes by over 0.5 Å, and a metal's contacts with metals, Si or Ge aren't listed.", "this_charge's_mean_energy_over_the_stablest_at_mid-gap_eV": {"r²SCAN": 0.0, "HSE06": 0.0}, "methods_spread_percent_of_r²SCAN's": 14, "methods_agree_on_the_cells'_order": true, "by_cell": {"cell 1": {"search": "10 paths that a learned potential proposed, 181 pulls (8 of them drawing together atoms of the film that had lost a bond) and 14 bands met 112 sites and 32 converged saddles, in 9,738 force calls, of which the last 4,055 gained little or nothing.", "r²SCAN": {"lowest_site": {"film's_bonds_changed": {"broken": {"C–H": 1}}, "neighbours_Å": "H 1.58, C 2.06, C 2.09, C 2.10, H 2.10, C 2.15", "guest's_Bader_charge_e": 0.76, "cell's_moment_μB": 1.0, "guest's_Hirshfeld_moment_μB": 1.94, "film's_strain_energy_eV": 2.75, "atoms_within_3.6_Å_of_the_guest_xyz": "H 0.93 -0.77 -1.02; C -1.72 0.94 0.61; C -1.96 -0.42 0.58; C 0.68 1.37 1.44; H 0.15 -1.81 1.06; C 1.37 0.18 1.65; H -0.83 2.26 -0.77; H 1.09 2.19 0.85; C -0.24 -1.68 2.09; C -1.87 1.96 -0.51; C -1.72 -1.21 1.89; C 0.67 -0.62 2.73; H -0.57 1.09 -2.63; H 0.76 -2.80 -0.59; C -0.35 1.61 2.53; C -1.80 1.60 1.97; H -1.06 -1.40 -2.66; C 2.77 -0.20 1.58; H 2.91 -1.33 -0.19; C -2.43 1.40 -1.80; C -1.64 0.94 -2.77; C -3.27 -0.95 -0.03; C 0.01 0.49 3.53"}, "highest_top": {"distance_from_the_lowest_site_Å": 7.1, "film's_bonds_changed_since_then": {"made": {"C–H": 1}}, "neighbours_Å": "H 1.61, C 1.96, C 1.98, C 2.28", "guest's_Bader_charge_e": 0.56, "cell's_moment_μB": 1.0, "guest's_Hirshfeld_moment_μB": 1.2, "highest_filled_level": {"over_the_film's_valence_edge_eV": 1.28, "share_on_the_guest": 0.61}, "film's_strain_energy_eV": 1.51, "atoms_within_3.6_Å_of_the_guest_xyz": "H 0.13 -1.51 0.55; C 1.19 1.55 -0.19; C 1.75 0.40 -0.83; C 0.19 -1.25 1.70; H -1.45 0.22 1.60; C 0.06 -0.74 -2.16; H -0.09 -1.71 -1.72; C -0.97 -0.45 2.34; H 2.58 -0.04 -0.28; C 1.51 -0.29 -2.20; H 0.86 2.43 -0.74; C 1.66 1.78 1.25; C 1.44 -0.65 2.34; H -0.58 2.75 0.65; C 1.65 0.67 2.31; C -0.89 -0.30 -3.02; H 2.44 -1.78 -0.97; H -1.06 -2.84 -1.01; H -2.55 1.88 0.65; H 1.18 -3.11 -0.67; C -0.01 -2.67 2.25; C 2.39 -1.60 -2.04"}, "hops": [{"top_eV": 1.86, "neighbours_at_the_top_Å": "H 1.56, H 1.72, C 2.07, C 2.12", "next_site_eV": 0.79, "neighbours_there_Å": "H 1.59, C 2.05, C 2.09, C 2.13, C 2.13", "guest_moves_Å": 4.6, "film's_largest_move_Å": 4.4, "lesser_sites_passed": 1}, {"top_eV": 2.26, "neighbours_at_the_top_Å": "H 1.57, H 1.86, H 1.90", "next_site_eV": 1.2, "neighbours_there_Å": "H 1.51, C 1.96, C 1.96, H 1.99, C 2.12, H 2.13", "guest_moves_Å": 4.1, "film's_largest_move_Å": 2.1, "lesser_sites_passed": 2}, {"top_eV": 1.89, "neighbours_at_the_top_Å": "H 1.51, H 1.88, C 1.89, C 2.04", "next_site_eV": 0.98, "neighbours_there_Å": "C 1.95, C 1.97, C 2.08, C 2.10, C 2.15, C 2.19", "guest_moves_Å": 3.7, "film's_largest_move_Å": 1.1, "lesser_sites_passed": 2}, {"top_eV": 2.09, "neighbours_at_the_top_Å": "C 1.90, H 1.90, C 1.93", "next_site_eV": 1.42, "neighbours_there_Å": "H 1.84, C 1.88, H 1.90, C 1.95, C 2.12, C 2.12", "guest_moves_Å": 2.9, "film's_largest_move_Å": 0.5, "lesser_sites_passed": 4}, {"top_eV": 2.37, "neighbours_at_the_top_Å": "C 1.87, H 2.04, C 2.07", "next_site_eV": 1.48, "neighbours_there_Å": "C 1.95, C 1.97, C 2.04, C 2.16, C 2.26", "guest_moves_Å": 0.7, "film's_largest_move_Å": 2.4}, {"top_eV": 2.54, "neighbours_at_the_top_Å": "H 1.61, C 1.96, C 1.98, C 2.28", "next_site_eV": 0.42, "neighbours_there_Å": "H 1.93, C 1.94, C 1.95, C 1.97, C 1.97", "guest_moves_Å": 5.3, "film's_largest_move_Å": 2.4, "lesser_sites_passed": 3}], "film's_bonds_changed_at_the_end": {"made": {"C–H": 1}}, "lasting_change_in_the_film_eV": 0.5}}, "cell 2": {"search": "13 paths that a learned potential proposed, 172 pulls and 11 bands met 92 sites and 34 converged saddles, in 9,337 force calls, of which the last 3,844 gained little or nothing.", "r²SCAN": {"lowest_site": {"film's_bonds_changed": "none", "neighbours_Å": "H 1.88, C 1.92, C 1.99, C 1.99, C 2.05, H 2.10", "guest's_Bader_charge_e": 0.7, "cell's_moment_μB": 1.0, "guest's_Hirshfeld_moment_μB": 1.17, "highest_filled_level": {"over_the_film's_valence_edge_eV": 0.14, "share_on_the_guest": 0.6}, "film's_strain_energy_eV": 0.9, "atoms_within_3.6_Å_of_the_guest_xyz": "H 0.31 -0.17 -1.84; C -1.81 -0.55 -0.34; C 0.66 1.82 -0.44; C -0.76 1.80 -0.36; C -1.05 -1.74 -0.25; H 2.07 -0.18 0.28; H 0.27 -1.80 1.64; H -2.12 -0.20 -1.32; C 0.50 -1.19 -2.24; H 1.13 1.89 -1.42; H -1.43 1.83 -1.22; C -0.61 -0.17 2.57; C -1.14 2.21 0.99; C -0.52 -2.14 -1.60; C -2.76 -0.32 0.80; C 1.17 2.66 0.70; C -2.12 0.26 2.16; C 0.35 0.72 2.93; C 1.95 -1.49 -1.81; C -0.03 2.60 1.65; C -0.29 -1.70 2.57; C 2.95 -0.13 0.95; C -1.59 -2.85 0.76; H 2.08 -2.40 -1.22; C -2.32 1.79 1.82; H -3.12 -1.31 1.03; C 2.76 0.87 2.04; H 3.08 -1.14 1.38"}, "highest_top": {"distance_from_the_lowest_site_Å": 2.0, "film's_bonds_changed_since_then": {"broken": {"C–C": 1}}, "neighbours_Å": "C 1.84, C 1.90, C 2.02, C 2.20", "guest's_Bader_charge_e": 0.67, "cell's_moment_μB": 1.0, "guest's_Hirshfeld_moment_μB": 1.0, "highest_filled_level": {"over_the_film's_valence_edge_eV": 0.3, "share_on_the_guest": 0.74}, "film's_strain_energy_eV": 3.92, "atoms_within_3.6_Å_of_the_guest_xyz": "C 1.73 -0.43 -0.46; C -0.89 0.65 -1.55; C -1.71 -0.42 -0.97; C -2.15 -0.17 0.42; H 1.39 1.48 1.03; H 0.56 -1.76 1.42; H -0.59 -0.11 2.33; H -1.21 1.67 -1.35; H 2.20 -1.18 0.20; C 2.56 0.52 -0.92; H 0.78 0.21 -2.76; C -2.64 1.07 0.57; C -0.27 0.47 -2.90; C -1.91 -1.61 -1.59; H 2.19 1.30 -1.60; C -1.47 -2.39 1.29; H -2.61 1.72 -0.28; C -0.12 -2.45 1.98; C -2.50 -1.26 1.50; C 2.24 1.50 1.71; H 2.34 0.49 2.15; C -1.14 -0.06 3.29; H 0.29 3.44 -0.69; C -1.60 -3.14 0.18; C -0.22 3.54 0.26"}, "hops": [{"top_eV": 2.22, "neighbours_at_the_top_Å": "C 1.88, C 2.03, C 2.06, C 2.08, C 2.11, C 2.14", "next_site_eV": 1.83, "neighbours_there_Å": "C 1.95, C 1.96, C 2.10, C 2.13, C 2.20", "guest_moves_Å": 0.9, "film's_largest_move_Å": 1.7}, {"top_eV": 2.66, "neighbours_at_the_top_Å": "C 1.84, C 1.90, C 2.02, C 2.20", "next_site_eV": 1.16, "neighbours_there_Å": "C 1.89, C 1.95, C 1.99, C 2.13, C 2.52", "guest_moves_Å": 3.0, "film's_largest_move_Å": 2.1}, {"top_eV": 2.41, "neighbours_at_the_top_Å": "H 1.76, C 1.88, C 1.97, C 2.06, C 2.10, C 2.33", "next_site_eV": 1.53, "neighbours_there_Å": "C 1.96, H 1.96, C 2.17", "guest_moves_Å": 2.0, "film's_largest_move_Å": 1.6, "lesser_sites_passed": 2}, {"top_eV": 2.23, "neighbours_at_the_top_Å": "H 1.55, C 2.01, C 2.22", "next_site_eV": 1.8, "neighbours_there_Å": "H 1.52, C 2.07, C 2.08", "guest_moves_Å": 1.0, "film's_largest_move_Å": 1.4}, {"top_eV": 2.44, "neighbours_at_the_top_Å": "H 1.58, H 1.82, C 1.91", "next_site_eV": 1.37, "neighbours_there_Å": "H 1.58, C 2.08, C 2.08, C 2.12, C 2.16", "guest_moves_Å": 4.7, "film's_largest_move_Å": 4.4, "lesser_sites_passed": 2}, {"top_eV": 2.32, "neighbours_at_the_top_Å": "H 1.58, C 1.97, H 2.10", "next_site_eV": 1.46, "neighbours_there_Å": "H 1.57, C 1.99, C 2.00, C 2.12", "guest_moves_Å": 4.3, "film's_largest_move_Å": 4.0}], "film's_bonds_changed_at_the_end": {"broken": {"C–H": 1}}, "lasting_change_in_the_film_eV": 3.1}}}, "doubts": ["Some of these results are doubtful; see the notes after them."], "notes_on_the_results": {"doubts": ["At the lowest site in cell 1, in PBEsol, a hole lies in the film, or in a new bond between its anions.", "At the lowest site in cell 1, in r²SCAN, r²SCAN+rVV10, HSE06 and DD-PBE0, much of the spin lies in the film, away from the guest.", "In cell 2 the guest leaves the film damaged, so a lower way probably exists, which may be a collective one."]}, "run_times": ["further relaxations at one charge, in r²SCAN at the searches' cutoff, in our DFT code, 2 runs (151 atoms): 187 to 194 s each on one H100.", "a stretch of the search for hops, in r²SCAN at the searches' cutoff, in our DFT code, 4 runs (151 atoms): 934 to 1,347 s each on one H100.", "searches for saddles and their ends with a learned potential, and not DFT, 4 runs (151 atoms): 464 to 663 s each on one shared H100.", "saddles from proposed paths, in r²SCAN at the searches' cutoff, in our DFT code, 2 runs (151 atoms): 324 to 527 s each on one H100.", "bands that could complete a lower chain, in r²SCAN at the searches' cutoff, in our DFT code, 2 runs (151 atoms): 143 to 160 s each on one H100.", "single points in r²SCAN, with the search for lower states, in our DFT code, 8 runs (150 to 151 atoms): 132 to 1,936 s each on 8 vCPUs (AMD EPYC, AMD EPYC 9755, Intel Xeon).", "single points in r²SCAN, then r²SCAN+rVV10, then PBEsol, with the search for lower states, in our DFT code, 5 runs (151 atoms): 108 to 580 s each on 8 vCPUs (AMD EPYC, AMD EPYC 9755, Intel Xeon).", "single points in HSE06, then DD-PBE0, with the search for lower states, in our DFT code, 5 runs (151 atoms): 27 to 43 s each on one H100.", "relaxations of the film with the guest taken out, in r²SCAN at the searches' cutoff, in our DFT code, 2 runs (150 atoms): 237 to 250 s each on 4 vCPUs (AMD EPYC 9755)."]}